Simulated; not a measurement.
{"formula": "FeRh2Pt", "space_group": "Pmm2", "property": "plasma frequency and Fermi velocity", "method": {"name": "r²SCAN", "program": "The DFT code and BoltzTraP2 26.3.1", "known_error": "In our tests on 28 metals, its plasma frequencies missed the measured ones by 13% in the median and were mostly too high, most of all in the magnets Fe and FeSn, at 1.7 and 2.6 times the measured."}, "notes": ["BoltzTraP2 interpolated the bands from 1467 irreducible k-points. The sums over the Fermi surface are at 300 K, without spin–orbit coupling. The plasma frequency is Drude's, unscreened. All electrons are taken to have one mean free path λ, which isn't calculated. Correlations that make electrons heavier are left out.", "These are the figures of the magnetic order that is given, and can change much with that order.", "The remaining notes are on the crystal's structure and ground state.", "r²SCAN puts the magnetic metals Cr, Fe and Co too low in energy beside many of their compounds, so one that has been made can seem unstable, most of all where that element is among its competing phases.", "r²SCAN can give a metal moments that are too large, or that the real one lacks, and can choose the wrong order."], "structure": {"cell": {"a": 2.722, "b": 3.769, "c": 5.422}, "sites": [["Fe", "1a", 0, 0, 0], ["Rh", "1a", 0, 0, 0.4857], ["Rh", "1d", 0.5, 0.5, 0.2495], ["Pt", "1d", 0.5, 0.5, 0.7522]], "relaxed_in": "r²SCAN", "starting_structure": "a calculated one from the Alexandria database"}, "values": {"plasma_frequency_eV": 4.74, "rms_fermi_velocity_1e5_m_per_s": 3.28, "resistivity_times_mean_free_path_1e-16_ohm_m2": 8.18, "lowest_plasma_frequency_eV": 3.93, "highest_plasma_frequency_eV": 5.78, "resistivity_times_mean_free_path_along_best_axis_1e-16_ohm_m2": 6.12, "resistivity_times_mean_free_path_along_worst_axis_1e-16_ohm_m2": 10.4, "spin_polarisation_of_current_percent": 1}, "ground_state": {"method": "r²SCAN", "program": "dft", "energy_above_hull_meV_per_atom": 86, "magnetic_order": "ferromagnetic"}, "notes_on_the_results": {"notes": ["The plasma frequency is 5.78 eV along a, 4.32 along c and 3.93 along b, with a root mean square of 4.74.", "The resistivity times λ is 6.12 × 10⁻¹⁶ Ω m² along a, 9.36 along c and 10.4 along b, with a harmonic mean of 8.18.", "The mean plasma frequency is 3.36 eV for the majority spin and 3.35 eV for the minority spin, which add in squares. In these sums the two spins have 0.50 and 0.62 states per eV and atom, with root-mean-square velocities of 3.47 and 3.11 × 10⁵ m/s. With one relaxation time, the current's spin polarisation is 1%, in favour of the majority spin.", "The remaining notes are on the crystal's structure and ground state.", "The crystal lies 86 meV per atom above another structure of this formula, one from OQMD in space group P4/mmm."]}, "run_times": {"this_property": ["r²SCAN single point with band energies, 6 runs (4 atoms, 3,744 k-points, spin-polarised): from 14 s (bands at 230 k-points) to 49 s (bands at 734 k-points) on 16 vCPUs, summing to 2.7 min.", "BoltzTraP2, band interpolation and Boltzmann transport, 3 runs (4 atoms): from 15 s (15 bands, 230 irreducible k-points) to 31 s (16 bands, 1,467 irreducible k-points) on 4 vCPUs (AMD EPYC), summing to 63 s.", "Together these used 48 vCPU-minutes."]}}